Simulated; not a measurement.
{"formula": "La4Pd3Sb8", "space_group": "P-4m2", "property": "Mössbauer parameters", "of": {"nucleus": "121Sb"}, "method": {"name": "r²SCAN+rVV10", "program": "dft", "known_error": "In our tests its isomer shifts missed 16 measured ones by 0.5 mm/s on average, and its quadrupole couplings missed 83 measured ones of various elements, three of them Sb's, by 10% in the median."}, "notes": ["The parameters are for atoms at rest. Velocities are for the γ ray of 37.13 keV. The coupling is eQVzz, for the ground level's tabulated quadrupole moment Q of −543 mb (Stone, IAEA, INDC(NDS)-0833, 2021). A site's number counts its element's sites in the structure's order.", "The isomer shift is against InSb, from the density at the nucleus by a straight line that is fitted to the measured shifts of 16 sites. In our tests that line put InSb itself at +0.47 mm/s, and not at zero. How well it ranks similar crystals hasn't been tested.", "Spin–orbit coupling is left out, which can move the gradients at and beside Sb. In our tests it moved some heavy elements' by next to nothing, and Bi's in Bi₂Se₃ by over half."], "values": {"sites": {"Sb1": {"isomer_shift_mm_per_s": -1.13, "quadrupole_coupling_mm_per_s": 18.0, "Vzz_1e21_V_per_m2": -41.0, "asymmetry": 0.01, "Vzz_axis": "along c"}, "Sb2": {"isomer_shift_mm_per_s": -1.28, "quadrupole_coupling_mm_per_s": 18.06, "Vzz_1e21_V_per_m2": -41.2, "asymmetry": 0.04, "Vzz_axis": "along c"}, "Sb3": {"isomer_shift_mm_per_s": 0.63, "quadrupole_coupling_mm_per_s": -6.07, "Vzz_1e21_V_per_m2": 13.9, "asymmetry": 0.47, "Vzz_axis": "along c"}, "Sb4": {"isomer_shift_mm_per_s": 1.04, "quadrupole_coupling_mm_per_s": -4.2, "Vzz_1e21_V_per_m2": 9.59, "asymmetry": 0.05, "Vzz_axis": "along c"}}, "mean_isomer_shift_mm_per_s": -0.18}, "structure": {"cell": {"a": 4.488, "c": 20.042}, "sites": [["La", "2g", 0, 0.5, 0.1267], ["La", "2g", 0, 0.5, 0.6181], ["Pd", "1a", 0, 0, 0], ["Pd", "1b", 0.5, 0.5, 0], ["Pd", "1c", 0.5, 0.5, 0.5], ["Sb", "2e", 0, 0, 0.2528], ["Sb", "2f", 0.5, 0.5, 0.2535], ["Sb", "2g", 0, 0.5, 0.4335], ["Sb", "2g", 0, 0.5, 0.9271]], "relaxed_in": "r²SCAN+rVV10", "starting_structure": "a calculated one from the Alexandria database"}, "ground_state": {"method": "r²SCAN+rVV10", "program": "dft", "energy_above_hull_meV_per_atom": 24, "magnetic_order": "none"}, "notes_on_the_results": {"notes": ["By Löwdin's projections, Sb1's valence shell holds 1.68 s and 3.38 p electrons, of which the p orbital along the axis of Vzz holds 1.39 electrons, and the two across it 1.00 each on average; Sb2's valence shell holds 1.68 s and 3.37 p electrons, of which the p orbital along the axis of Vzz holds 1.38 electrons, and the two across it 0.99 each on average; Sb3's valence shell holds 1.58 s and 3.60 p electrons, of which the p orbital along the axis of Vzz holds 1.14 electrons, and the two across it 1.23 each on average. These counts move charge from anions to cations, so they compare only between sites with like neighbours, and to about 0.03 electron. In our tests such counts followed large changes of a gradient, but not always those of about 10%. In a few test crystals an s electron was worth about −19 mm/s of shift, and a p electron +1."]}, "run_times": {"this_property": ["r²SCAN+rVV10 single point with electric field gradients, 2 runs (15 atoms): 26 s (256 k-points) and 42 s (484 k-points) on 16 vCPUs (AMD EPYC).", "r²SCAN+rVV10 single point (15 atoms, 256 k-points): 42 s on 16 vCPUs (AMD EPYC).", "Together these used 29 vCPU-minutes."]}}